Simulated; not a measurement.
{"formula": "Cd4BeTe5", "space_group": "I-4", "property": "Seebeck coefficient against doping and temperature", "of": {"carriers": "holes"}, "method": {"name": "Boltzmann equation at a constant relaxation time, on HSE06's bands with spin–orbit coupling, as our own script fitted them to its levels and r²SCAN's", "program": "The DFT code and BoltzTraP2 26.3.1"}, "notes": ["BoltzTraP2 interpolated the bands from 144 k-points that symmetry leaves distinct, and misses further points near the edges by about 1 meV.", "Each mass is that of one parabolic band with as many holes and the same conductivity or Seebeck coefficient.", "The values without an axis are for grains of all orientations side by side.", "While one sign of carrier conducts, the coefficient depends on how the relaxation time changes with energy, and not on its length. The second set of values has scattering in proportion to the density of states, which in doped crystals missed measurements by more, nearly always falling short, and sometimes had the wrong sign.", "The highest power factor is sought among the dopings of 10¹⁷ to 10²¹ per cm³ that give the coefficient the carriers' own sign, and leave the Fermi level within 0.5 eV of the gap.", "Doping only moves the Fermi level in the static crystal's bands, which is crude at 10²¹ per cm³. Phonon drag and polarons are left out, and whether the crystal can be so doped or so heated isn't calculated.", "The remaining notes are on the crystal's structure and ground state.", "The gap in r²SCAN+rVV10 is typically 20 to 30% too narrow, by our tests.", "With spin–orbit coupling a gap in r²SCAN+rVV10 is usually too narrow, so it needn't be nearer the real one than the gap without."], "caution": "Some of these results are doubtful; see the notes after them.", "values": {"net_doping_per_cm3": [1e+18, 1e+19, 1e+20, 1e+21], "seebeck_coefficient_microvolt_per_K": {"300 K": [465, 271, 106, 31], "600 K": [560, 364, 180, 59], "900 K": [618, 421, 231, 83]}, "seebeck_coefficient_with_scattering_by_density_of_states_microvolt_per_K": {"300 K": [397, 212, 68, 10], "600 K": [498, 302, 126, 19], "900 K": [553, 356, 169, 31]}, "seebeck_coefficient_by_axis_microvolt_per_K": {"a": {"300 K": [464, 271, 106, 32], "600 K": [561, 364, 180, 60], "900 K": [619, 421, 231, 82]}, "c": {"300 K": [465, 271, 106, 30], "600 K": [560, 363, 179, 59], "900 K": [618, 420, 230, 84]}}, "conductivity_over_relaxation_time_1e18_per_ohm_m_s": {"300 K": [0.053, 0.53, 5.1, 39], "600 K": [0.05, 0.5, 4.8, 38], "900 K": [0.046, 0.46, 4.5, 36]}, "conductivity_over_relaxation_time_by_axis_1e18_per_ohm_m_s": {"a": {"300 K": [0.054, 0.53, 5.1, 40], "600 K": [0.05, 0.5, 4.8, 39], "900 K": [0.047, 0.47, 4.5, 37]}, "c": {"300 K": [0.053, 0.52, 5.0, 38], "600 K": [0.049, 0.49, 4.7, 37], "900 K": [0.046, 0.46, 4.4, 35]}}, "undoped_seebeck_coefficient_microvolt_per_K": {"900 K": -570}, "undoped_seebeck_coefficient_with_scattering_by_density_of_states_microvolt_per_K": {"900 K": -932}, "undoped_seebeck_coefficient_by_axis_microvolt_per_K": {"a": {"900 K": -563}, "c": {"900 K": -582}}, "undoped_conductivity_over_relaxation_time_1e18_per_ohm_m_s": {"900 K": 0.00011}, "undoped_conductivity_over_relaxation_time_by_axis_1e18_per_ohm_m_s": {"a": {"900 K": 0.00011}, "c": {"900 K": 0.00011}}, "undoped_carriers_of_each_sign_per_cm3": {"900 K": 490000000000000.0}, "fermi_level_below_the_valence_band_top_eV": {"300 K": [-0.07, 0.0, 0.09, 0.37], "600 K": [-0.2, -0.08, 0.07, 0.36], "900 K": [-0.36, -0.18, 0.02, 0.34]}, "conductivity_mass_in_electron_masses": {"300 K": [0.53, 0.53, 0.55, 0.72], "600 K": [0.56, 0.57, 0.59, 0.74], "900 K": [0.61, 0.61, 0.63, 0.78]}, "seebeck_mass_in_electron_masses": {"300 K": [0.8, 0.81, 0.83, 1.0], "600 K": [0.84, 0.84, 0.86, 1.0], "900 K": [0.88, 0.88, 0.9, 0.96]}, "highest_power_factor_over_relaxation_time_1e10_W_per_m_K2_s": {"300 K": 5.8, "600 K": 16, "900 K": 29}, "doping_at_that_power_factor_per_cm3": {"300 K": 7e+19, "600 K": 2e+20, "900 K": 4e+20}, "seebeck_coefficient_at_that_power_factor_microvolt_per_K": {"300 K": 129, "600 K": 129, "900 K": 138}, "gap_of_these_bands_eV": 1.68}, "structure": {"cell": {"a": 9.977, "c": 6.362}, "sites": [["Cd", "8g", 0.1027, 0.2914, 0.4993], ["Be", "2a", 0, 0, 0], ["Te", "2c", 0, 0.5, 0.25], ["Te", "8g", 0.0872, 0.817, 0.7801]], "relaxed_in": "r²SCAN+rVV10", "starting_structure": "a calculated one, made by putting other elements into a structure from the Materials Project or the Crystallography Open Database and relaxing it with the learned potential PET-OMat"}, "ground_state": {"method": "r²SCAN+rVV10", "program": "dft", "energy_above_hull_meV_per_atom": 11, "magnetic_order": "none"}, "notes_on_the_results": {"notes": ["The bands are r²SCAN's, corrected by a fit to HSE06's own levels at 36 k-points. Near the edges the fit misses a point that is left out of it by about 1 meV, on average.", "The bands have a gap of 1.68 eV, against a gap of 1.37 eV in r²SCAN with spin–orbit coupling.", "Within 0.3 eV of their top, the valence bands have maxima at Γ (one valley) and at Γ (one valley, 0.01 eV lower).", "The undoped values hang on the gap, and the coefficient above all on the assumption that electrons and holes have the same relaxation time. At 900 K they hold only for a perfect crystal, since a real one's defects can outnumber so few carriers. At 900 K the coefficient can be tens of μV/K off, since the sums count no state over 18 kT from the Fermi level. At 300 and 600 K the gap is too wide for the sums to give them."], "on_the_method": {"known_error": "In our only tests with gaps over 1 eV in r²SCAN, on three oxides and TiCoSb, whose gaps reach 2.2 eV, it fell short of all 14 measured coefficients, typically by a third."}}, "run_times": {"this_property": ["r²SCAN single point, 2 runs (10 atoms): 14 s (32 k-points) and 29 s (160 k-points) on 4 vCPUs (Intel Xeon).", "r²SCAN single point with band energies, 2 runs (10 atoms, 32 k-points): 9 s (bands at 3 k-points) and 16 s (bands at 45 k-points) on 4 vCPUs (Intel Xeon 6975P-C).", "r²SCAN+SOC single point with band energies, 5 runs (10 atoms, 32 k-points): from 18 s (bands at 6 k-points) to 63 s (bands at 67 k-points) on 16 vCPUs (AMD EPYC), summing to 3.0 min.", "Gaussian-process model of a hybrid's correction to the bands, 3 runs: 1 s each on 4 vCPUs (AMD EPYC), summing to 3 s.", "HSE06+SOC single point with band energies, 5 runs (10 atoms, 3×3×3 k-mesh, bands at 6 k-points, light settings): 2.4 to 3.3 min each on 32 vCPUs (AMD EPYC), summing to 14 min.", "BoltzTraP2, band interpolation and Boltzmann transport (10 atoms, 8 bands, 144 irreducible k-points): 6 s on 4 vCPUs (AMD EPYC).", "BoltzTraP2, band interpolation and search for valleys (10 atoms, 8 bands, 144 irreducible k-points): 5 s on 4 vCPUs (AMD EPYC).", "Together these used 8.1 vCPU-hours."]}}